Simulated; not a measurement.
{"formula": "AgAuZn14", "space_group": "Amm2", "property": "plasma frequency and Fermi velocity", "method": {"name": "r²SCAN", "program": "The DFT code and BoltzTraP2 26.3.1", "known_error": "In our tests on 28 metals, its plasma frequencies missed the measured ones by 13% in the median and were mostly too high, most of all in the magnets Fe and FeSn, at 1.7 and 2.6 times the measured."}, "notes": ["BoltzTraP2 interpolated the bands from 7568 irreducible k-points. The sums over the Fermi surface are at 300 K, without spin–orbit coupling. The plasma frequency is Drude's, unscreened. All electrons are taken to have one mean free path λ, which isn't calculated. Correlations that make electrons heavier are left out."], "values": {"plasma_frequency_eV": 7.05, "rms_fermi_velocity_1e5_m_per_s": 11.5, "resistivity_times_mean_free_path_1e-16_ohm_m2": 12.3, "lowest_plasma_frequency_eV": 6.91, "highest_plasma_frequency_eV": 7.26, "resistivity_times_mean_free_path_along_best_axis_1e-16_ohm_m2": 11.6, "resistivity_times_mean_free_path_along_worst_axis_1e-16_ohm_m2": 12.7}, "structure": {"cell": {"a": 8.683, "b": 5.616, "c": 9.548}, "sites": [["Ag", "2a", 0, 0, 0], ["Au", "2a", 0, 0, 0.497], ["Zn", "2b", 0.5, 0, 0.1678], ["Zn", "2b", 0.5, 0, 0.6666], ["Zn", "4c", 0.2541, 0, 0.3315], ["Zn", "4c", 0.2577, 0, 0.8329], ["Zn", "4d", 0, 0.2449, 0.7504], ["Zn", "4e", 0.5, 0.2487, 0.4192], ["Zn", "8f", 0.255, 0.2495, 0.5856]], "relaxed_in": "r²SCAN", "starting_structure": "a calculated one from the Alexandria database"}, "ground_state": {"method": "r²SCAN", "program": "dft", "energy_above_hull_meV_per_atom": 34, "magnetic_order": "none"}, "notes_on_the_results": {"notes": ["The plasma frequency is 7.26 eV along b, 6.98 along c and 6.91 along a, with a root mean square of 7.05. On their own k-mesh, these sums have 0.21 states per eV and atom at the Fermi level.", "The resistivity times λ is 11.6 × 10⁻¹⁶ Ω m² along b, 12.6 along a and 12.7 along c, with a harmonic mean of 12.3."]}, "run_times": {"this_property": ["r²SCAN single point with band energies, 18 runs (16 atoms, 180 k-points): from 29 s (bands at 70 k-points) to 4.5 min (bands at 1,262 k-points) on 16 vCPUs, summing to 38 min.", "BoltzTraP2, band interpolation and Boltzmann transport, 5 runs (16 atoms, 11 bands): from 19 s (70 irreducible k-points) to 56 s (2,802 irreducible k-points) on 4 vCPUs (Intel Xeon), summing to 2.3 min.", "BoltzTraP2, band interpolation and Boltzmann transport (16 atoms, 11 bands, 7,568 irreducible k-points): 3.8 min on 32 vCPUs (AMD EPYC).", "Together these used 12 vCPU-hours."]}}